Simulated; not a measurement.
{"material": "GaN with Gd on 16.7% of the cation sites, as a (0001) film at -1% biaxial strain", "series": ["GaN with 8 X on cation sites, in a cell of 48 formula units, as a film at -1% strain: the element X changes", "GaN with n Gd on cation sites, in a cell of 48 formula units, as a film at -1% strain: the number n changes", "GaN with 8 Gd on cation sites, in a cell of 48 formula units, as a film: the strain changes"], "method": "Plane-wave PAW DFT in our DFT code, with static nuclei, in a neutral periodic cell of 48 formula units, Ga40Gd8N48. Structures were searched with the learned potential PET-MAD, which also proposed the steps, and relaxed on r²SCAN+rVV10's forces at the k-point (¼, ¼, ¼). Values in r²SCAN, PBEsol and LDA are each relaxed again in that functional, on its own lattice, and HSE06's are single points on the r²SCAN+rVV10 structures. Energies, gaps and charges are taken on four k-points that include Γ, after a search for lower electronic states, which also tries spin in the main method, and in the others if the gap is narrow. A gap is between the last filled and the first empty level there, a defect's included. The smooth cutoff is centred at 570 eV, or 510 eV in HSE06. The film is a bulk cell with no surfaces, whose plane is held at this strain from the same composition's stress-free wurtzite phase (positive is tensile). Its height is free. The cations are in one fixed quasi-random arrangement. The 4f shell of Gd is held in the core. Coordinations are Hoppe's effective ones, with their weighted bond lengths. The layered structure is the wurtzite's own cell, relaxed with each column's mean buckling held at zero, so it needn't be a minimum. Two cells' levels are lined up by the mean electrostatic potential at their N atoms. There is no vibrational, surface or interface energy.", "known_errors": ["The checks against measurements give mean differences, for r²SCAN+rVV10 unless another method is named. Our marks were set beforehand. A value's is in brackets, and changes between compositions or stresses have to be within 50% of their size, with 80% going the right way.", "The lattice constant a, against AlScN and GaScN films: 0.8% off on 13 values (mark 1%); the changes are 31% off; 9 of 9 go the right way. This met our marks.", "The ratio c/a, against AlScN, AlBN, GaScN and ZnMgO films: 0.9% off on 20 values (mark 1.5%); the changes are 33% off; 12 of 12 go the right way. This met our marks.", "The HSE06 gap, against AlScN, AlBN, AlYN and ZnMgO films: 12% off on 13 values (mark 10%); the changes are 39% off; 7 of 8 go the right way. This missed our marks.", "The dopant's share past which rock salt is lower than wurtzite, against where it first appears in films: 33% off on 4 values (mark 25%). This missed our marks. It's 49% against 35 to 40% in AlScN, 37% against 58% in ZnMgO, and 19% against 30% in AlCrN.", "Other dopants weren't checked, nor the effects of vacancies or strain.", "VASP's r²SCAN+rVV10 differs by 1% on 7 energies (of 339 meV per formula unit on average).", "In undoped crystals, on 33 energies (of 350 meV per formula unit on average), the differences from the RPA are 3% for r²SCAN+rVV10, 5% for r²SCAN, 9% for PBEsol, 6% for LDA and 4% for HSE06.", "A doped cell's stress-free phases are searched twice, the second time harder. So a lower form may remain.", "Another quasi-random arrangement of the dopants changed 36 energies between phases by 5% on average, and 27 meV per formula unit at most."], "energy_over_the_wurtzite_phase_meV_per_formula_unit": {"layered hexagonal (held flat)": {"r²SCAN+rVV10": 501.6, "r²SCAN": 485.7, "PBEsol": 473.0, "LDA": 499.4, "HSE06": 494.8, "methods_agree_on_the_sign": "yes"}}, "lowest_of_these": {"r²SCAN+rVV10": "wurtzite", "r²SCAN": "wurtzite", "PBEsol": "wurtzite", "LDA": "wurtzite", "HSE06": "wurtzite"}, "changes": {"from": "GaN with Gd on 16.7% of the cation sites, as a (0001) film at 0% biaxial strain", "the layered hexagonal (held flat) phase's energy over the wurtzite phase's, in meV per formula unit": {"r²SCAN+rVV10": 42.3, "r²SCAN": 35.5, "PBEsol": 40.7, "LDA": 44.0, "HSE06": 36.3, "methods_agree_on_the_sign": "yes"}, "the wurtzite phase's gap, in eV": {"r²SCAN+rVV10": 0.02, "r²SCAN": 0.03, "PBEsol": 0.02, "LDA": 0.02, "HSE06": 0.03, "methods_agree_on_the_sign": "too close to tell"}, "the wurtzite phase's last filled and first empty levels, in eV": {"HSE06": [0.03, 0.06]}}, "phases": {"wurtzite": {"search": "PET-MAD relaxed 17 starts, of which 17 kept this phase, and r²SCAN+rVV10 refined 1.", "r²SCAN+rVV10": {"a_A": 3.257, "c_A": 5.308, "c_over_a": 1.63, "mean_u": 0.3779, "least_and_most_buckling_of_a_column_A": [0.32, 0.75], "volume_per_cation_site_A3": 24.38, "by_element": {"Ga": {"coordination": 4.0, "bond_A": 1.952, "bader_charge_e": 1.64}, "Gd": {"coordination": 4.0, "bond_A": 2.235, "bader_charge_e": 1.9}, "N": {"coordination": 3.7, "bond_A": 1.97, "bader_charge_e": -1.68}}, "mean_stress_in_the_plane_GPa": -3.4}, "r²SCAN": {"a_A": 3.265, "c_A": 5.32}, "PBEsol": {"a_A": 3.26, "c_A": 5.312}, "LDA": {"a_A": 3.23, "c_A": 5.265}, "gap_eV": {"r²SCAN+rVV10": 2.24, "r²SCAN": 2.25, "PBEsol": 1.79, "LDA": 1.97, "HSE06": 3.12}}, "layered hexagonal (held flat)": {"r²SCAN+rVV10": {"a_A": 3.257, "c_A": 5.401, "c_over_a": 1.658, "mean_u": 0.5, "least_and_most_buckling_of_a_column_A": [0.0, 0.0], "volume_per_cation_site_A3": 24.81, "by_element": {"Ga": {"coordination": 3.2, "bond_A": 1.859, "bader_charge_e": 1.64}, "Gd": {"coordination": 4.1, "bond_A": 2.222, "bader_charge_e": 1.91}, "N": {"coordination": 2.8, "bond_A": 1.872, "bader_charge_e": -1.69}}, "mean_stress_in_the_plane_GPa": -15.7}, "r²SCAN": {"a_A": 3.265, "c_A": 5.581}, "PBEsol": {"a_A": 3.26, "c_A": 5.402}, "LDA": {"a_A": 3.23, "c_A": 5.334}, "gap_eV": {"r²SCAN+rVV10": 2.01, "r²SCAN": 1.89, "PBEsol": 1.56, "LDA": 1.75, "HSE06": 2.8}, "last_filled_and_first_empty_levels'_shifts_from_the_wurtzite_phase_eV": {"HSE06": [0.2, -0.12]}}}, "r²SCAN+rVV10_structure_of_the_wurtzite_phase": {"cell_A": [[9.772, 0.0, 0.0], [0.0, 11.283, 0.0], [0.0, 0.0, 10.616]], "fractional_positions": {"Ga": "0.0016 0.0007 0.9989; 0.1618 0.2470 0.9971; 0.9969 0.1623 0.2468; 0.1617 0.4080 0.2454; 0.9931 0.9998 0.4992; 0.1543 0.2505 0.4970; 0.9966 0.1663 0.7485; 0.1630 0.4091 0.7531; 0.0080 0.5042 0.9952; 0.1573 0.7556 0.0029; 0.0029 0.6750 0.2488; 0.1579 0.9259 0.2466; 0.9943 0.5005 0.5075; 0.1546 0.7569 0.5000; 0.9963 0.6678 0.7489; 0.1557 0.9209 0.7539; 0.3277 0.9994 0.0004; 0.4980 0.2518 0.0057; 0.3283 0.1745 0.2438; 0.5094 0.4014 0.2487; 0.5067 0.2444 0.4922; 0.3277 0.1587 0.7522; 0.3289 0.4902 0.0155; 0.4983 0.7519 0.9982; 0.5024 0.9272 0.2529; 0.5084 0.7537 0.5100; 0.5000 0.9197 0.7503; 0.8331 0.2529 0.9921; 0.6709 0.1607 0.2550; 0.6753 0.9965 0.5005; 0.8335 0.2493 0.5060; 0.6685 0.1623 0.7413; 0.8412 0.4192 0.7530; 0.6658 0.5008 0.9998; 0.8432 0.7500 0.9954; 0.8406 0.9195 0.2539; 0.6758 0.5001 0.5125; 0.8355 0.7489 0.5073; 0.6759 0.6726 0.7528; 0.8408 0.9148 0.7463", "Gd": "0.3323 0.0064 0.4945; 0.5090 0.3979 0.7542; 0.3263 0.6722 0.2369; 0.3296 0.4894 0.4821; 0.3264 0.6714 0.7565; 0.6684 0.0040 0.9962; 0.8465 0.4122 0.2511; 0.6696 0.6754 0.2526", "N": "0.9971 0.0044 0.1839; 0.1574 0.2461 0.1815; 0.9935 0.1631 0.4355; 0.1302 0.4055 0.4259; 0.9974 0.0053 0.6847; 0.1629 0.2449 0.6863; 0.9972 0.1654 0.9337; 0.1667 0.4117 0.9393; 0.0272 0.5176 0.1760; 0.1457 0.7708 0.1817; 0.9962 0.6633 0.4370; 0.1438 0.9140 0.4283; 0.0052 0.5008 0.6932; 0.1414 0.7643 0.6822; 0.0041 0.6657 0.9324; 0.1641 0.9188 0.9397; 0.3304 0.0064 0.1934; 0.5050 0.2377 0.1885; 0.3283 0.1970 0.4247; 0.5321 0.4053 0.4355; 0.3258 0.9938 0.7047; 0.4951 0.2143 0.6711; 0.3322 0.1675 0.9401; 0.4950 0.4180 0.9616; 0.3364 0.4717 0.2038; 0.5010 0.7777 0.1746; 0.3323 0.6881 0.4574; 0.5212 0.9102 0.4354; 0.3216 0.4861 0.6905; 0.5193 0.7597 0.6915; 0.3268 0.6604 0.9764; 0.4796 0.9095 0.9311; 0.6724 0.9989 0.2065; 0.8311 0.2289 0.1751; 0.6736 0.1618 0.4403; 0.8338 0.4151 0.4622; 0.6727 0.9967 0.6921; 0.8328 0.2519 0.6908; 0.6619 0.1927 0.9220; 0.8384 0.4211 0.9423; 0.6562 0.4925 0.1795; 0.8527 0.7629 0.1778; 0.6695 0.6640 0.4628; 0.8353 0.9115 0.4408; 0.6856 0.5102 0.6958; 0.8375 0.7518 0.6904; 0.6688 0.6693 0.9422; 0.8537 0.9086 0.9280"}}, "run_times": ["one phase's search with PET-MAD, and its r²SCAN+rVV10 relaxations in our DFT code (96 atoms): 172 s on 4 vCPUs (AMD EPYC).", "one phase's search with PET-MAD, and its r²SCAN+rVV10 relaxations in our DFT code (96 atoms): 136 s on 8 vCPUs (AMD EPYC).", "one phase's r²SCAN+rVV10 relaxations in our DFT code as a clamped film, with starts and steps from PET-MAD (96 atoms): 175 s on 8 vCPUs (AMD EPYC).", "one route's r²SCAN+rVV10 relaxations and elastic bands in our DFT code, with starts and steps from PET-MAD (96 atoms): 3,114 s on 8 vCPUs (Intel Xeon).", "r²SCAN+rVV10 single points in our DFT code, with a search for lower electronic states and Bader charges (96 atoms): 1,680 s on 8 vCPUs (Intel Xeon).", "the phases, bands and saddle relaxed again in r²SCAN, in our DFT code, with steps from PET-MAD (96 atoms): 1,094 s on 8 vCPUs (AMD EPYC).", "r²SCAN single points in our DFT code, with a search for lower electronic states (96 atoms): 410 s on 8 vCPUs (Intel Xeon).", "the phases, bands and saddle relaxed again in PBEsol, in our DFT code, with steps from PET-MAD (96 atoms): 714 s on 8 vCPUs (Intel Xeon).", "PBEsol single points in our DFT code, with a search for lower electronic states (96 atoms): 382 s on 8 vCPUs (Intel Xeon).", "the phases, bands and saddle relaxed again in LDA, in our DFT code, with steps from PET-MAD (96 atoms): 1,900 s on 8 vCPUs (Intel Xeon).", "LDA single points in our DFT code, with a search for lower electronic states (96 atoms): 219 s on 8 vCPUs (AMD EPYC).", "HSE06 single points in our DFT code, with a search for lower electronic states (96 atoms): 32 s on one H100."]}